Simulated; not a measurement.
{"formula": "Ta4Nb4Tc", "space_group": "I4/mmm", "property": "Bader charges", "method": {"name": "r²SCAN, with Bader's analysis of the density", "program": "our DFT code", "known_error": "In our tests on over 100 crystals, our DFT code's and VASP's mean charges of an element differed by 0.01 e in the median, and by about 0.3 e at most, in perchlorates, where our DFT code's match a calculation with all the electrons."}, "notes": ["A Bader charge is not an oxidation state: in a salt it's usually smaller, and in an alloy it also counts how the atoms share the space.", "Our own script averages the atoms' charges, and gives any maximum of the density on a bond between two like atoms of a non-metal or metalloid to those atoms.", "Electrons between the atoms, as in an electride, count as an atom's unless the density has a maximum there.", "The values leave out spin–orbit coupling."], "values": {"mean_charges_e": {"Ta": 0.2, "Nb": 0.09, "Tc": -1.16}, "mean_basin_volumes_Å3": {"Ta": 17.6, "Nb": 16.9, "Tc": 19.3}}, "structure": {"cell": {"a": 9.851, "c": 3.243}, "sites": [["Ta", "8h", 0.3387, 0.3387, 0], ["Nb", "8i", 0.3341, 0, 0], ["Tc", "2a", 0, 0, 0]], "relaxed_in": "r²SCAN", "starting_structure": "a calculated one from the Alexandria database"}, "ground_state": {"method": "r²SCAN", "program": "our DFT code", "energy_above_hull_meV_per_atom": 10, "magnetic_order": "none"}, "run_times": {"this_property": ["Our DFT code, r²SCAN single point with Bader charges (9 atoms, 648 k-points): 49 s on 4 vCPUs (Intel Xeon)."]}}